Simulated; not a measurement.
{"formula": "LiMoF6", "space_group": "C2/m", "property": "orbital make-up of the electronic states", "method": {"name": "r²SCAN+U (U = 2.7 eV on Mo), with Löwdin's projections of the states", "program": "our DFT code", "known_error": "In our tests on eleven compounds of Cr to Ni, VASP's U, which acts on other orbitals than our DFT code's, gave the d states 1 to 9 points more of the valence edge, in one made the lowest empty state another band's, and moved the d states' centre up by up to 0.4 eV and the anion's p down by up to 0.6 in the five where those were compared, while another choice of orbitals often changes a share by 10 to 60% of itself."}, "notes": ["Our DFT code projects the states on free atoms' orbitals, made orthogonal by Löwdin's method, and our own script averages over energy, so counts and shares are approximate.", "A shell's centre is the mean energy of the middle 80% of its filled states, over all its element's atoms, and its marks are the means around their 10% and 90% points. Its count includes its share of the bonds, so a formally empty shell has one too.", "What a shell has below the lowest energy that is counted, as in the 2s bands of N, O and F, is left out, so its count can be short.", "Energies are from the valence-band top, and states are counted down to −12 eV. A shell may have gaps between its marks, so its centre is a mean and needn't be a level. Weight in a distant band can pull a mark far out, and the centre too.", "The U lowers the filled states of the shell that it acts on and raises the empty ones, so these figures depend on its size.", "The shares of the highest filled and the lowest empty state are means over any states that are degenerate with them. Those within 0.3 eV can differ, since a flatter band nearby can outweigh that state.", "The rest of the states lies in shells that aren't named, such as most elements' outer s, or in no orbital, as between the atoms. Most metals' empty p shells aren't projected on, so their neighbours' counts and shares take in part of that weight.", "The remaining notes are on the crystal's structure and ground state.", "The gap in r²SCAN+U may be too narrow, but a U on Mo or W can also open a gap in a crystal that is really a metal.", "r²SCAN+U can choose the wrong magnetic order, or give one to a crystal that really has none.", "A U can give moments to a compound with one d electron that really has none, as it does the metal SrVO₃, and VO₂, whose ions really pair.", "With a U, an order of the d orbitals can distort a crystal far more than it really does."], "caution": "The crystal's structure or ground state is in some doubt; see the notes after the results.", "structure": {"cell": {"a": 9.06, "b": 5.582, "c": 5.211, "beta": 124.7}, "sites": [["Li", "2a", 0, 0, 0], ["Mo", "2d", 0, 0.5, 0.5], ["F", "4i", 0.2559, 0, 0.1468], ["F", "8j", 0.0517, 0.2564, 0.3138]], "relaxed_in": "r²SCAN+U (U = 2.7 eV on Mo)", "starting_structure": "a calculated one, made by putting other elements into a structure from the Materials Project or the Crystallography Open Database and relaxing it with the learned potential PET-OMat"}, "values": {"filled_shells": {"Mo 4d": {"electrons_per_atom": 3.1, "centre_eV": -5.45, "lower_mark_eV": -7.0, "upper_mark_eV": -0.2}, "F 2p": {"electrons_per_atom": 5.5, "centre_eV": -4.32, "lower_mark_eV": -6.3, "upper_mark_eV": -3.1}}, "shares_within_0.3_eV_of_the_valence_band_top_percent": {"Mo 4d": 52, "F 2p": 44, "the rest": 4}, "shares_within_0.3_eV_of_the_conduction_band_bottom_percent": {"Mo 4d": 68, "F 2p": 28, "the rest": 5}, "shares_of_the_highest_filled_state_percent": {"Mo 4d": 52, "F 2p": 45, "the rest": 3}, "shares_of_the_lowest_empty_state_percent": {"Mo 4d": 68, "F 2p": 26, "the rest": 5}, "other_spins_edge_below_the_valence_band_top_eV": 2.97, "other_spins_edge_above_the_conduction_band_bottom_eV": 0.54, "top_and_bottom_have_opposite_spins": false}, "ground_state": {"method": "r²SCAN+U", "program": "our DFT code", "energy_above_hull_meV_per_atom": 0, "magnetic_order": "ferromagnetic", "kind_of_order_is_decided_in_this_method": false}, "notes_on_the_results": {"notes": ["The remaining notes are on the crystal's structure and ground state.", "The crystal's relaxation moved far from the starting structure.", "The crystal's relaxation began in space group Fm-3m with 8 atoms in the primitive cell, and didn't keep that symmetry.", "The magnetic order is undecided, since the lowest states are too close to rank with confidence.", "The gap depends on the order: in r²SCAN+U and on the same k-points, another state, with opposed spins and no net moment, has a gap that is 0.06 eV wider.", "The electrons with a U may settle in several states, and this is the lowest that a search found in this cell."]}, "run_times": {"this_property": ["Our DFT code, r²SCAN+U single point with density of states (8 atoms, 6×6×6 k-mesh, 13×13×13 k-mesh for the density of states, spin-polarised): 23 s on 16 vCPUs (AMD EPYC)."]}}